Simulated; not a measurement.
{"formula": "RbOsHBr6", "space_group": "P1", "property": "band gap", "method": {"name": "HSE06, without phonons or spin–orbit coupling", "program": "dft", "known_error": "In our one test on a magnet of a 4d or 5d metal HSE06's gap was about 2 eV wider than the measured one, and in 44 magnetic insulators of 3d metals it missed by 0.7 eV on average."}, "notes": ["Whether the gap is direct is judged in the zone of the magnetic cell, which is twice as large as the crystal's primitive cell and folds its bands.", "Spin–orbit coupling, which is left out, may change this gap.", "The remaining notes are on the crystal's structure and ground state.", "The magnetic orders were compared without spin–orbit coupling, which is strong on Os, and can change which is lowest.", "r²SCAN+rVV10 can choose the wrong magnetic order, or give one to a crystal that really has none."], "caution": "The crystal's structure or ground state is in some doubt; see the notes after the results.", "values": {"band_gap_eV": 1.54, "gap_type": "indirect, but nearly direct", "least_direct_gap_eV": 1.55, "band_gap_with_spin_orbit_eV": null}, "structure": {"cell": {"a": 6.893, "b": 6.356, "c": 7.263, "alpha": 91.02, "beta": 105.78, "gamma": 115.79}, "sites": [["Rb", "1a", 0, 0, 0], ["Os", "1a", 0.7834, 0.2413, 0.4527], ["H", "1a", 0.7716, 0.7298, 0.4471], ["Br", "1a", 0.013, 0.4936, 0.2615], ["Br", "1a", 0.0099, 0.0152, 0.4997], ["Br", "1a", 0.0587, 0.5152, 0.7585], ["Br", "1a", 0.5156, -0.0367, 0.1452], ["Br", "1a", 0.5567, 0.4662, 0.4071], ["Br", "1a", 0.5487, -0.012, 0.6368]], "relaxed_in": "r²SCAN+rVV10", "starting_structure": "a calculated one from the Alexandria database"}, "ground_state": {"method": "r²SCAN+rVV10", "program": "dft", "energy_above_hull_meV_per_atom": 55, "band_gap_eV": 0.51, "band_gap_with_spin_orbit_eV": 0.47, "magnetic_order": "antiferromagnetic"}, "notes_on_the_results": {"notes": ["HSE06 with spin–orbit coupling isn't set up here for magnets. The change that the coupling makes in r²SCAN+rVV10 would leave a gap of 1.50 eV, but what it does to this partly filled shell there needn't hold in HSE06.", "The remaining notes are on the crystal's structure and ground state.", "The crystal's relaxation moved far from the starting structure.", "By the formula's charges, its Os has four 5d electrons, and in an octahedron spin–orbit coupling usually leaves such an ion with no moment (J = 0). So the real crystal may well have no moments on Os, and no order of them. In our tests K₂OsBr₆ and Ba₂YIrO₆ kept their moments even with the coupling, though both are really non-magnetic (Warzanowski et al., doi:10.1103/PhysRevB.108.125120, 2023; and Hammerath et al., arXiv:1707.06027, 2017)."]}, "run_times": {"this_property": ["HSE06 single point with band energies (18 atoms, 12 k-points, bands at 6 k-points, spin-polarised): 76 s on 16 vCPUs (Intel Xeon)."]}}